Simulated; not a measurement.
{"formula": "SnO2", "space_group": "P4_2/mnm", "property": "a dopant's or impurity's charge states, levels and formation energy", "of": {"defect": "interstitial H"}, "series": ["Guests between the atoms in SnO2 (P4_2/mnm)", "H between the atoms in different crystals"], "results": {"r²SCAN": {"method": {"name": "r²SCAN supercell at one k-point, searched from several starting structures in PBEsol, corrected for its size, and set against HSE06's band edges, with the energies of the states that are stable or nearly so from a larger supercell of 144 atoms", "program": "VASP 6.6.1 for the supercells and the alignment of the band edges, and our DFT code for the host's permittivities, gap in HSE06 and competing phases, with our own scripts for the search, the relaxations and the size correction", "known_error": "As it's run here, 10 levels of interstitial hydrogen were 0.07 eV from measured ones on average, or 25% of their mean depth, and mostly too deep. The tests of the method as it's run here weren't blind: the calculation, and our rules for which values count, were refined after results on those cases had been seen, though nothing was fitted to them. With earlier builds and no larger supercell, a blind test passed our mark on hydrogen in eight semiconductors, whose depths were 0.07 eV from measured ones on average (17% of the mean depth). Formation energies were checked only for 8 interstitial 3d metals in Si, and were 0.43 eV (16%) from measured ones on average, and mostly too low.", "formation_energies": "They are VASP's, all lowered by 0.03 eV, which is our DFT code's difference from it on single points at a charge of +1, each with its own elements. That is because VASP's PAW files here are lighter."}, "values": {"host_band_gap_in_HSE06_eV": 2.85, "stable_charges": [1, 0], "transition_levels": [{"charges": "+1/0", "rests_on": "a hydrogen-like model with r²SCAN's band mass", "above_valence_band_eV": 2.83, "below_conduction_band_eV": 0.02, "kind": "shallow donor"}], "formation_energy_with_fermi_level_at_valence_band_top_eV": {"+1": -1.92, "0": 0.9}, "formation_energy_with_fermi_level_in_mid_gap_eV": -0.5, "growth_for_these_energies": {"favours_the_defect": "most", "chemical_potentials_from_elements_at_0_K_eV": {"H": -0.71}, "in_equilibrium_with": ["H₂ gas at 1000 K and 1 bar"]}}, "bader_charges": {"method": "Bader's partition of r²SCAN's density in our DFT code, on VASP's structures and spins, in units of e. They are usually much smaller than formal charges.", "by_the_cell's_charge": {"+1": {"guest": 0.62, "nearest_neighbours": [{"element": "O", "count": 1, "mean_charge": -1.28, "in_the_perfect_crystal": -1.31}]}}}, "second_code": {"method": "Our DFT code repeated the stable states in r²SCAN as single points on VASP's structures and spins, with its own PAW files and its own energies of the elements. It then searched each for a lower electronic state, with the spin free and the atoms held. The structures, the band edges, any change in a larger supercell and any hydrogen-like estimate are taken from the first calculation, so those aren't checked.", "formation_energy_from_the_elements_in_mid_gap": {"VASP_eV": -1.17, "dft_eV": -1.21, "difference_as_percent": -2.9}, "search_by_charge": {"+1": "It found no state more than 0.05 eV lower."}}}, "HSE06": {"method": {"name": "HSE06 supercell at one k-point, with the atoms relaxed from where r²SCAN left them after a search in PBEsol, and corrected for its size, with r²SCAN's changes of energy in a larger supercell of 144 atoms", "program": "Our DFT code, after the semilocal runs in VASP 6.6.1, with our own scripts for the search, the relaxations and the size correction", "known_error": "As it's run here, 10 levels of interstitial hydrogen were 0.06 eV from measured ones on average, or 23% of their mean depth. The tests of the method as it's run here weren't blind: the calculation, and our rules for which values count, were refined after results on those cases had been seen, though nothing was fitted to them. With an earlier build of VASP, no larger supercell and the atoms held, a blind test passed our mark on hydrogen in eight semiconductors, whose depths were 0.09 eV from measured ones on average (20% of the mean depth)."}, "values": {"host_band_gap_eV": 2.86, "stable_charges": [1, 0], "transition_levels": [{"charges": "+1/0", "rests_on": "a hydrogen-like model with r²SCAN's band mass", "above_valence_band_eV": 2.84, "below_conduction_band_eV": 0.03, "kind": "shallow donor"}]}}, "DD-RSH-CAM": {"method": {"name": "DD-RSH-CAM supercell at one k-point, with the atoms relaxed from where r²SCAN left them after a search in PBEsol, and corrected for its size, with r²SCAN's changes of energy in a larger supercell of 144 atoms", "program": "Our DFT code, after the semilocal runs in VASP 6.6.1, with our own scripts for the search, the relaxations and the size correction", "known_error": "As it's run here, 10 levels of interstitial hydrogen were 0.18 eV from measured ones on average, or 67% of their mean depth, and mostly too deep. We count that as a miss. The tests of the method as it's run here weren't blind: the calculation, and our rules for which values count, were refined after results on those cases had been seen, though nothing was fitted to them. With an earlier build of VASP, no larger supercell and the atoms held, a blind test passed our mark on hydrogen in eight semiconductors, whose depths were 0.13 eV from measured ones on average (29% of the mean depth)."}, "values": {"host_band_gap_eV": 4.14, "stable_charges": [1, 0], "transition_levels": [{"charges": "+1/0", "rests_on": "a hydrogen-like model with r²SCAN's band mass", "above_valence_band_eV": 4.12, "below_conduction_band_eV": 0.03, "kind": "shallow donor"}]}}}, "agreement": "The functionals r²SCAN, HSE06 and DD-RSH-CAM agree that this defect can turn positive (a donor level), and that it is stable at a charge of +1 and 0. A level counts here however deep it is, and needn't dope the crystal. The one level that can be compared is (+1/0): r²SCAN, HSE06 and DD-RSH-CAM make it shallow by the same hydrogen-like model, and differ by 1% of the gap. These results aren't independent: the hybrids start from r²SCAN's structures and spins, or from each other's, and try no other charge, and r²SCAN takes HSE06's band edges.", "formation_energy_from_the_elements_in_mid_gap": {"about": "The guest comes from its element at 0 K, and any atom that it replaces returns to its own, so no compound limits their chemical potentials. The Fermi level is in the middle of HSE06's gap, and each method has its own lowest charge there. The elements have r²SCAN's structures and magnetic orders in each method, but for weak moments and moves worth under 0.05 eV, and any change that r²SCAN found in a larger supercell is added in each. Unless it's noted otherwise, the r²SCAN and rev-vdW-DF2 values are VASP's, shifted by our DFT code's difference from it on single points in r²SCAN. The HSE06 value comes from the same code and supercells as its levels, with no dispersion forces. The rev-vdW-DF2 value comes from single points in VASP on r²SCAN's structures and spins, at each charge within 0.5 eV of the lowest in r²SCAN. HSE06's and rev-vdW-DF2's formation energies haven't been checked against measurements.", "r²SCAN": {"program": "VASP, shifted towards our DFT code", "charge": 1, "energy_eV": -1.21}, "HSE06": {"program": "our DFT code", "charge": 1, "energy_eV": -1.26, "by_charge_with_fermi_level_at_valence_band_top_eV": {"+1": -2.69}}, "rev-vdW-DF2": {"program": "VASP, shifted towards our DFT code", "charge": 1, "energy_eV": -1.18}, "agreement": {"on_the_sign": "they agree", "spread_eV": 0.08, "spread_as_percent_of_the_mean_size": 7}}, "explaining_quantities": {"about": "These are for the first supercell, and the charges that came out stable, except those whose energy is only an estimate. Each functional relaxes from the last one's structure, and stops once it's predicted to gain under 8 meV more (16 in r²SCAN, after its first step), so distances may be a few hundredths of an Å off its own minimum, or still the last one's. One k-point can split bonds that should be equal, by as much as 6% for a soft centre in a narrow gap, and so a splitting of that size doesn't show a real distortion. A guest's move off its site may be false too. Orbitals are Kohn–Sham ones at the supercell's one k-point, which misses the band edges, and count from that functional's own valence-band top with no correction for the cell's charge, so they aren't transition levels. The nearest atoms needn't all be bonded.", "host_band_edges_on_r²SCAN's_structure_with_the_mean_potentials_aligned": {"r²SCAN": {"valence_band_top_eV": 0.0, "conduction_band_bottom_eV": 1.8}, "HSE06": {"valence_band_top_eV": -0.92, "conduction_band_bottom_eV": 1.93}}, "host_static_permittivity_in_r²SCAN_principal_values": [9.6, 12.0, 12.0], "r²SCAN": {"moments_and_shares": "within VASP's atomic spheres", "by_charge": {"+1": {"nearest_atoms_Å": {"O": [1.0, 1.93, 2.34, 2.35]}, "largest_move_of_a_host_atom_Å": 0.31, "the_cell's_moment_μB": 0, "highest_filled_orbital": {"eV": -0.22, "percent_on_the_guest": 0}, "lowest_empty_orbital": {"eV": 2.69, "percent_on_the_guest": 0}}}}, "HSE06": {"moments_and_shares": "Hirshfeld's and Voronoi's, in our DFT code", "by_charge": {"+1": {"nearest_atoms_Å": {"O": [0.98, 2.05, 2.34, 2.34]}, "largest_move_of_a_host_atom_Å": 0.27, "the_cell's_moment_μB": 0, "highest_filled_orbital": {"eV": -0.22, "percent_on_the_guest": 0}, "lowest_empty_orbital": {"eV": 3.8, "percent_on_the_guest": 0}}}}, "DD-RSH-CAM": {"moments_and_shares": "Hirshfeld's and Voronoi's, in our DFT code", "by_charge": {"+1": {"nearest_atoms_Å": {"O": [0.96, 2.1, 2.34, 2.34]}, "largest_move_of_a_host_atom_Å": 0.26, "the_cell's_moment_μB": 0, "highest_filled_orbital": {"eV": -0.22, "percent_on_the_guest": 0}, "lowest_empty_orbital": {"eV": 5.14, "percent_on_the_guest": 0}}}}}, "structure": {"host": {"relaxed_in": "r²SCAN", "relaxed_by": "our DFT code", "cell": {"a": 4.759, "c": 3.201}, "sites": [["Sn", "2a", 0, 0, 0], ["O", "4f", 0.3059, 0.3059, 0]], "starting_structure": "a measured one from the Crystallography Open Database"}, "defect_in_r²SCAN": {"supercell_vectors_Å": [[9.519, 0.0, 0.0], [0.0, 9.519, 0.0], [0.0, 0.0, 9.603]], "the_16_nearest_atoms_from_the_guest_by_charge_Å": {"+1": [["O", -0.6, 0.8, 0.0], ["O", 0.95, -1.69, 0.0], ["O", 1.63, 0.55, 1.59], ["O", 1.63, 0.55, -1.59], ["Sn", -2.38, -0.47, 0.0], ["O", -1.36, -1.34, 1.58], ["O", -1.36, -1.34, -1.59], ["Sn", 0.21, 2.02, 1.65], ["Sn", 0.21, 2.02, -1.66], ["Sn", 2.59, -0.41, 0.0], ["O", 1.02, 2.9, 0.0], ["Sn", 0.13, -2.77, 1.6], ["Sn", 0.13, -2.77, -1.61], ["O", -0.75, 1.04, 3.18], ["O", -0.75, 1.04, -3.19], ["O", -3.13, 0.57, 1.58]]}}}, "notes": {"on all the methods": ["Charges from +1 to −1 were calculated, in a supercell of 72 atoms whose images lie 9.5 Å apart. There, at one mean-value k-point, away from Γ, VASP relaxed 14 defect structures with PBEsol, and then, with r²SCAN, the best at each charge that the defect held. A relaxation stops, often at its first step in the second functional, once it is predicted to gain under 4 meV more in the first or 8 meV in the second (16 after its first step), and that gain is counted. One that runs out of steps may have up to 50 meV left. The size correction (after Kumagai and Oba) uses a static permittivity of 9.6 to 12.0 by axis. Of the structures in PBEsol, 4 began from random places, at a charge of +1. Where PBEsol left other forms near the best there, the lowest few were relaxed in r²SCAN too. That stage found no clearly lower state that is counted.", "Only the nearest neighbours are listed, so longer bonds may be left out.", "Every value leaves out spin–orbit coupling, which in r²SCAN hardly changes the host's gap.", "The host was relaxed with its symmetry kept. On a coarser k-mesh that both codes took, VASP's gap with the supercell's PAW files differs from our DFT code's in HSE06 by −0.016 eV (−0.5%), and in DD-RSH-CAM by −0.038 eV (−0.9%).", "DD-RSH-CAM's share of exact exchange comes from the electronic permittivity in r²SCAN, and wasn't made self-consistent. Fitted to the screening in the random-phase approximation on r²SCAN's bands, its inverse range is 1.46 Å⁻¹.", "The search can still miss a lower structure. In 91 settled defects of a random sample, twelve further random starting structures at each charge that they held lowered the least energy at some Fermi level by over 0.1 eV in 11, in r²SCAN's first supercell. The median of those falls was 0.4 eV (17% of the gap), and the largest 1.9 eV. Counting unstable charges too, 27 of 424 states fell by over 0.1 eV. This record's values include no such further random structures.", "To scale any error here, 0.1 eV is 3.5% of this crystal's gap in HSE06. The tests and other runs of ours that the methods' notes cite mostly used earlier builds of the programs."], "on r²SCAN": ["Aligned by the mean electrostatic potential, HSE06's valence-band top lies 0.92 eV below r²SCAN's, and its conduction-band bottom 0.13 eV above r²SCAN's, whose gap is 1.80 eV with the supercell's settings. Unless it is said below, a deep level stays put while those edges move, so its depth changes by that edge's shift.", "With r²SCAN, VASP also relaxed the states that are stable or nearly so in a larger supercell, of 144 atoms whose images lie 13.5 Å apart, and corrected them likewise. That changed their energies by 0.00 eV at +1. The results include those changes, while the structures are the first cell's. Any other charge takes the change of the nearest one that was repeated. Counting from the valence-band top, the first cell alone gave (+1/0) shallow, about 0.025 eV from the conduction-band bottom by a hydrogen-like model.", "The level (+1/0) is shallow: no deeper state of its electron was found by a search that began in PBEsol, and a hydrogen-like model with a calculated band mass of 0.22 free-electron masses binds it by roughly 0.025 eV.", "At a charge of +1, it has 1 O at 1.00 Å.", "H₂ is taken as no richer than at 1000 K and 1 bar, and all else is at 0 K. With the Fermi level less than 1.92 eV above the valence-band top its energy is below zero, so it would form until it had pushed the Fermi level back.", "HSE06 often makes so wide a gap too narrow, by a few tenths of an eV or, in the widest, by over 2 eV, so levels may lie further from one edge or both than is given, and one just inside the true gap may be missed. The edges' error also passes into the formation energies of charged states, and of those with a shallow or localised carrier.", "The chemical potentials rest on energies at 0 K in r²SCAN, by our DFT code, of the elements, the host and any competing phases, each relaxed within its symmetry and searched for lower magnetic states in small cells. Those phases were picked from lists of known and predicted crystals by earlier calculations and learned potentials' estimates, so one may have been missed. Unmeasured cells that seem to be only the host with a little of the guest weren't counted."], "on HSE06": ["Our DFT code then relaxed the perfect cell and two of the defect's structures in HSE06, on the same lattice. The perfect cell's atoms hardly moved. The valence-band top and the gap of 2.86 eV are HSE06's by our DFT code for the crystal's own cell, whose atoms were relaxed likewise, but on a k-mesh and with its symmetry kept. That widened the gap by 0.01 eV.", "At each structure's end our DFT code searched for a lower electronic state, with the net spin free. The atoms were held in that search, so it can miss a state that is lower only once they have moved. For the states that count it found none more than 0.03 eV lower.", "With r²SCAN, VASP also relaxed the states that are stable or nearly so in a larger supercell, of 144 atoms whose images lie 13.5 Å apart, and corrected them likewise. That changed their energies by 0.00 eV at +1. HSE06 wasn't run in that cell, and its energies at those charges are given the same changes. Any other charge takes the change of the nearest one that was repeated.", "As the Fermi level rises through the gap, the defect's charge goes from +1 to 0. (+1/0) is shallow: no deeper state of its electron was found, and a hydrogen-like model with a calculated band mass of 0.22 free-electron masses binds it by roughly 0.025 eV. No negative state was found to be stable in the gap.", "Counting from the valence-band top, the study from r²SCAN's energies, in HSE06's gap of 2.85 eV on r²SCAN's structure, has (+1/0) shallow, about 0.025 eV from the conduction-band bottom by a hydrogen-like model.", "At a charge of +1, it has 1 O at 0.98 Å.", "In HSE06 some of the charge is in a band at a charge of 0, so that state is left out.", "The defect's own relaxation in HSE06 gained 0.03 eV at +1.", "From H₂ gas at 1000 K and 1 bar, whatever else that would form, H⁺ costs −1.99 eV with the Fermi level at the valence-band top.", "These further numbers aren't settled. A state at a charge of 0 isn't counted, since some of the charge is in a band. If it is counted, then by HSE06's own states, at +1 and 0, (+1/0) lies 0.67 eV inside the conduction band. The energy of so spread an electron depends on the cell. At its one k-point, the perfect crystal's lowest empty level lies 1.00 eV above the conduction-band bottom, and the electron gains up to 0.15 eV by exchange with itself.", "A shallow level's depth isn't the hybrid's own, since the model takes the mass and permittivity that the study in r²SCAN used. HSE06 often makes so wide a gap too narrow, by a few tenths of an eV or, in the widest, by over 2 eV, so levels may lie further from one edge or both than is given, and one just inside the true gap may be missed."], "on DD-RSH-CAM": ["Our DFT code then relaxed the perfect cell and two of the defect's structures in DD-RSH-CAM, on the same lattice. The perfect cell's atoms moved by up to 0.01 Å, which gained 0.02 eV, and the defect's structures were given the same moves beforehand. The valence-band top and the gap of 4.14 eV are DD-RSH-CAM's by our DFT code for the crystal's own cell, whose atoms were relaxed likewise, but on a k-mesh and with its symmetry kept. That widened the gap by 0.02 eV. DD-RSH-CAM's share of exact exchange falls from 100% at short range to 24% at long range, which is the inverse of the crystal's electronic permittivity, and is half way between at 0.3 Å.", "At each structure's end our DFT code searched for a lower electronic state, with the net spin free. The atoms were held in that search, so it can miss a state that is lower only once they have moved. For the states that count it found none more than 0.03 eV lower.", "With r²SCAN, VASP also relaxed the states that are stable or nearly so in a larger supercell, of 144 atoms whose images lie 13.5 Å apart, and corrected them likewise. That changed their energies by 0.00 eV at +1. DD-RSH-CAM wasn't run in that cell, and its energies at those charges are given the same changes. Any other charge takes the change of the nearest one that was repeated.", "As the Fermi level rises through the gap, the defect's charge goes from +1 to 0. (+1/0) is shallow: no deeper state of its electron was found, and a hydrogen-like model with a calculated band mass of 0.22 free-electron masses binds it by roughly 0.025 eV. No negative state was found to be stable in the gap.", "Counting from the valence-band top, the study from r²SCAN's energies, in HSE06's gap of 2.9 eV, has (+1/0) shallow, about 0.025 eV from the conduction-band bottom by a hydrogen-like model.", "At a charge of +1, it has 1 O at 0.96 Å.", "In DD-RSH-CAM some of the charge is in a band at a charge of 0, so that state is left out.", "The defect's own relaxation in DD-RSH-CAM gained 0.07 eV at +1.", "From H₂ gas at 1000 K and 1 bar, whatever else that would form, H⁺ costs −3.13 eV with the Fermi level at the valence-band top.", "These further numbers aren't settled. A state at a charge of 0 isn't counted, since some of the charge is in a band. If it is counted, then by DD-RSH-CAM's own states, at +1 and 0, (+1/0) lies 0.41 eV inside the conduction band. The energy of so spread an electron depends on the cell. At its one k-point, the perfect crystal's lowest empty level lies 1.06 eV above the conduction-band bottom, and the electron gains up to 0.45 eV by exchange with itself.", "A shallow level's depth isn't the hybrid's own, since the model takes the mass and permittivity that the study in r²SCAN used. In our tests on oxides of Zn, Cd or main-group metals, DD-RSH-CAM's gap was usually wider than the measured one, in nine of them by 0.7 eV on average. So this gap may be too wide, and levels may lie nearer one edge or both than is given."]}, "run_times": ["HSE06 single point, with a search for lower states, in our DFT code (72 atoms): 282 s on 8 vCPUs (AMD EPYC).", "HSE06 relaxation, with a search for lower states, in our DFT code, 2 runs (72 to 73 atoms): 14 to 18 s each on one H200.", "HSE06 band edges of the host in our DFT code (6 atoms): 7 s on 16 vCPUs (AMD EPYC).", "HSE06 relaxation of the host's own cell in our DFT code (6 atoms): 16 s on 8 vCPUs (AMD EPYC).", "HSE06 band edges of the host in our DFT code (6 atoms): 15 s on 8 vCPUs (AMD EPYC).", "HSE06 relaxation, with a search for lower states, in our DFT code (73 atoms): 23 s on one H100.", "DD-RSH-CAM single point, with a search for lower states, in our DFT code (72 atoms): 334 s on 8 vCPUs (AMD EPYC).", "DD-RSH-CAM relaxation, with a search for lower states, in our DFT code, 2 runs (72 to 73 atoms): 16 to 25 s each on one H100.", "DD-RSH-CAM band edges of the host in our DFT code (6 atoms): 11 s on 16 vCPUs (AMD EPYC).", "DD-RSH-CAM relaxation of the host's own cell in our DFT code (6 atoms): 16 s on 8 vCPUs (AMD EPYC).", "DD-RSH-CAM band edges of the host in our DFT code (6 atoms): 15 s on 8 vCPUs (AMD EPYC).", "DD-RSH-CAM relaxation, with a search for lower states, in our DFT code (73 atoms): 23 s on one H200.", "HSE06 single point of a reference in our DFT code (2 atoms): 5 s on 8 vCPUs (AMD EPYC).", "DD-RSH-CAM single point of a reference in our DFT code (2 atoms): 8 s on 8 vCPUs (AMD EPYC).", "r²SCAN single point, with a search for lower states, in our DFT code, 2 runs (72 to 73 atoms): 31 to 32 s each on 8 vCPUs (AMD EPYC).", "r²SCAN single point of a reference in our DFT code (2 atoms): 4 s on 8 vCPUs (AMD EPYC)."]}